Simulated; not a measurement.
{"formula": "Nb3Ni2Si", "space_group": "Fd-3m", "property": "electric field gradients and quadrupole couplings", "method": {"name": "r²SCAN", "program": "our DFT code", "known_error": "In our tests on 74 crystals, 83 quadrupole couplings of various elements lay typically 10% from the measured ones, and within 25% four times in five, though small ones can be far off."}, "notes": ["The gradients are for atoms at rest. Vzz is the tensor's principal value of largest size. A coupling is the size of eQVzz/h, for the isotope's tabulated quadrupole moment Q (Stone, IAEA, INDC(NDS)-0833, 2021).", "The gradient at Ni is less sure than the known error says. In our repeats of gradients over 0.3 × 10²¹ V/m² that passed our other checks, our DFT code's and VASP's sizes differed by over a quarter at 17 of 48 sites of Ni and 12 of 44 of Ir, against 4% of all others."], "caution": "Some of these results are doubtful; see the notes after them.", "structure": {"origin_choice": 2, "cell": {"a": 11.153}, "sites": [["Nb", "48f", 0.4212, 0.125, 0.125], ["Ni", "32e", 0.2071, 0.2071, 0.2071], ["Si", "16c", 0, 0, 0]], "relaxed_in": "r²SCAN", "starting_structure": "a calculated one from the Materials Project"}, "values": {"sites": {"Nb": {"Vzz_1e21_V_per_m2": -9.61, "asymmetry": 0.49, "Vzz_axis": "along ⟨110⟩ (towards a neighbouring Ni)", "isotope": "93Nb", "quadrupole_coupling_size_MHz": 74.4, "highest_NQR_line_MHz": 12.2}, "Ni": {"Vzz_1e21_V_per_m2": -0.76, "asymmetry": 0.0, "isotope": "61Ni", "quadrupole_coupling_size_MHz": 2.97, "highest_NQR_line_MHz": 1.48}, "Si": {"Vzz_1e21_V_per_m2": 0.79, "asymmetry": 0.0}}}, "ground_state": {"method": "r²SCAN", "program": "our DFT code", "energy_above_hull_meV_per_atom": 56, "magnetic_order": "none"}, "notes_on_the_results": {"notes": ["By Löwdin's projections, Nb's d orbitals hold 4.35 electrons, and dxy + dx²−y² − (dxz + dyz)/2 − dz² is −0.15, with z along the axis of Vzz. These counts move charge from anions to cations, so they compare only between sites with like neighbours, and to about 0.03 electron. A positive imbalance makes Vzz more positive, but uneven p orbitals, which aren't counted, often outweigh it.", "At Ni and Si, a coarser mesh of k-points may change the gradient by up to a quarter, or by 0.04 × 10²¹ V/m² where it is small."]}, "run_times": {"this_property": ["Our DFT code, r²SCAN single point with electric field gradients, 2 runs (24 atoms): 14 s (8×8×8 k-mesh) and 14 s (7×7×7 k-mesh) on 16 vCPUs (AMD EPYC).", "Our DFT code, r²SCAN single point (24 atoms, 7×7×7 k-mesh): 14 s on 16 vCPUs (AMD EPYC).", "Together these used 11 vCPU-minutes."]}}